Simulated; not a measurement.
{"material": "amorphous Be₀.₉Si₀.₁O₁.₁ on monolayer WS₂", "family": "amorphous insulators on monolayer channels", "design": {"channel": "WS2", "host": "Be", "guest": "Si", "share": 0.1, "nitrogen": 0}, "what": "one cell of amorphous Be₀.₉Si₀.₁O₁.₁", "formula": "Be62O76Si7", "method": "Quenched from the melt with the learned potential PET-MAD, which also gave the vibrations, and relaxed with its cell in r²SCAN (our DFT code). The gap with vibrations is from one snapshot, so its difference from the gap at rest is noisy. A gap is at Γ. It passes over one filled level for every 20 anions, and up to as many empty ones that are spread over fewer than ten atoms. The optical permittivity is from r²SCAN in VASP.", "check_against_measurements": {"summary": "This method failed its check, against 20 barriers for holes by photoemission on MoS₂ and WS₂ of one or more layers. A change of insulator was 1.31 eV off (root mean square), where 0.5 was allowed and predicting no change gives 1.28. The values were 1.0 eV off, and the worst, one each of TiO₂ and ZnO, 2.5 eV. Three changes of channel on silica were 0.95 eV off, against 0.57. Six conduction edges by internal photoemission were from 0.4 eV too low to 1.4 eV too high. These figures are from before hydrogen was tethered to the anions in the melt. The channel's gap, which the barrier for electrons subtracts, is unchecked, as are the density, the permittivity and the bonds.", "properties": {}}, "caveats": ["By our own rule, a cell is partly crystallised if its cations' strongest Bragg peak is over half a perfect crystal's. Glassy ones have 0.15 to 0.4 of it, and some lie between.", "The hybrid's gaps of these glasses can miss those of real films by about 2 eV either way. Silica's is 9.9 eV against a measured 8.9 (Afanas'ev and Stesmans, 2000)."], "quench_ps": 15.3, "partly_crystallised": false, "density_g_cm3": 2.304, "optical_permittivity_zz": 2.523, "gap_ev": {"r2scan": 5.383, "hse06": 6.534, "dielectric_dependent_pbe0": 8.751, "dielectric_dependent_pbe0_with_vibrations": 8.589}, "cations": {"Be": {"anions_around": 3.516, "median_bond_angstrom": 1.598}, "Si": {"anions_around": 4.0, "median_bond_angstrom": 1.629}}, "largest_force_left_ev_angstrom": 0.041, "structure_from_learned_potential": {"lattice_angstrom": [[11.25, 0.0, 0.0], [0.0, 11.25, 0.0], [0.0, 0.0, 11.25]], "sites_fractional": [["Be", 0.8014, 0.7713, 0.917], ["Be", 0.9865, 0.445, 0.4282], ["O", 0.4659, 0.8635, 0.9521], ["O", 0.1918, 0.9182, 0.0349], ["O", 0.3868, 0.8975, 0.1762], ["O", 0.8256, 0.9788, 0.2918], ["O", 0.3114, 0.3504, 0.0074], ["O", 0.4263, 0.2613, 0.6735], ["Be", 0.167, 0.6916, 0.7932], ["O", 0.3444, 0.5958, 0.2554], ["O", 0.8525, 0.424, 0.4161], ["Be", 0.0939, 0.4555, 0.7966], ["O", 0.45, 0.0796, 0.336], ["Si", 0.619, 0.2086, 0.0315], ["O", 0.2983, 0.8136, 0.5904], ["O", 0.0508, 0.9543, 0.3445], ["O", 0.0469, 0.4727, 0.6699], ["Be", 0.5753, 0.4148, 0.4571], ["Be", 0.1481, 0.2443, 0.4429], ["Be", 0.4836, 0.8451, 0.0929], ["Si", 0.9218, 0.8866, 0.3356], ["O", 0.0793, 0.7779, 0.8747], ["Be", 0.3972, 0.9394, 0.3027], ["O", 0.1021, 0.5717, 0.8691], ["Be", 0.3847, 0.7587, 0.6881], ["O", 0.1, 0.5988, 0.2796], ["O", 0.1583, 0.341, 0.8377], ["O", 0.668, 0.6228, 0.7388], ["Be", 0.815, 0.7502, 0.551], ["Be", 0.0591, 0.7047, 0.1975], ["Be", 0.6039, 0.3602, 0.2259], ["Be", 0.6343, 0.3867, 0.9197], ["Be", 0.7556, 0.4074, 0.3224], ["O", 0.3079, 0.7084, 0.8034], ["Be", 0.8836, 0.7409, 0.1181], ["Be", 0.0441, 0.2706, 0.8513], ["O", 0.1681, 0.16, 0.0735], ["O", 0.6931, 0.8371, 0.8657], ["O", 0.0187, 0.5696, 0.4881], ["O", 0.8592, 0.0021, 0.8515], ["Si", 0.9495, 0.1713, 0.5888], ["Be", 0.1341, 0.4769, 0.5432], ["O", 0.8913, 0.8451, 0.4754], ["O", 0.6537, 0.4287, 0.5632], ["Be", 0.3962, 0.6524, 0.1438], ["Si", 0.6186, 0.8397, 0.4382], ["Be", 0.2051, 0.0459, 0.9886], ["Be", 0.9763, 0.0764, 0.8473], ["Be", 0.2364, 0.1751, 0.1922], ["Be", 0.4619, 0.3719, 0.7502], ["O", 0.4759, 0.4165, 0.1963], ["Be", 0.1251, 0.043, 0.7183], ["O", 0.6707, 0.7595, 0.5472], ["O", 0.467, 0.0355, 0.7964], ["Be", 0.2663, 0.834, 0.1184], ["Be", 0.8579, 0.0652, 0.1947], ["O", 0.2807, 0.951, 0.3917], ["Be", 0.3813, 0.7338, 0.9297], ["Be", 0.6678, 0.9959, 0.0761], ["Be", 0.4782, 0.1636, 0.2271], ["O", 0.3631, 0.4591, 0.798], ["Be", 0.3457, 0.0846, 0.8139], ["O", 0.1403, 0.7644, 0.4522], ["O", 0.6245, 0.883, 0.1295], ["Be", 0.5817, 0.7016, 0.6581], ["O", 0.2797, 0.1881, 0.4949], ["O", 0.0761, 0.9435, 0.6239], ["O", 0.3318, 0.0957, 0.9475], ["Be", 0.7201, 0.5311, 0.0937], ["O", 0.2604, 0.0954, 0.707], ["O", 0.6361, 0.3462, 0.3589], ["O", 0.8155, 0.4801, 0.686], ["O", 0.8758, 0.2913, 0.6059], ["Be", 0.1193, 0.8929, 0.9263], ["Be", 0.2885, 0.0953, 0.388], ["Be", 0.0313, 0.1658, 0.0825], ["Be", 0.1677, 0.865, 0.35], ["O", 0.6507, 0.9827, 0.4626], ["O", 0.3178, 0.7122, 0.0503], ["Be", 0.2239, 0.65, 0.2605], ["Be", 0.1433, 0.8287, 0.5935], ["O", 0.9388, 0.7731, 0.2483], ["Be", 0.9193, 0.3961, 0.704], ["O", 0.5244, 0.6981, 0.1442], ["Si", 0.0073, 0.6634, 0.9286], ["Be", 0.5331, 0.9657, 0.7019], ["Be", 0.8123, 0.6135, 0.7356], ["Be", 0.0503, 0.0988, 0.3243], ["O", 0.1061, 0.3741, 0.4516], ["Si", 0.3557, 0.1555, 0.6126], ["O", 0.5889, 0.4179, 0.7895], ["O", 0.604, 0.2097, 0.1767], ["Be", 0.7305, 0.0186, 0.5748], ["Be", 0.467, 0.0073, 0.9317], ["Be", 0.5182, 0.0346, 0.4489], ["Be", 0.5548, 0.7965, 0.8552], ["O", 0.4984, 0.6558, 0.8801], ["O", 0.8688, 0.8382, 0.0183], ["O", 0.5114, 0.823, 0.7144], ["Be", 0.3926, 0.5487, 0.5358], ["Be", 0.8634, 0.2711, 0.9214], ["Si", 0.6494, 0.7513, 0.184], ["O", 0.974, 0.1835, 0.9537], ["Be", 0.4218, 0.4917, 0.2998], ["O", 0.7253, 0.4363, 0.1893], ["Be", 0.305, 0.2134, 0.027], ["O", 0.0328, 0.1604, 0.4707], ["O", 0.4512, 0.6285, 0.6406], ["O", 0.5284, 0.3122, 0.9892], ["Be", 0.9558, 0.941, 0.5615], ["Be", 0.2206, 0.6835, 0.5534], ["O", 0.8846, 0.6884, 0.6431], ["O", 0.6719, 0.7706, 0.3248], ["O", 0.5793, 0.0714, 0.9997], ["O", 0.1846, 0.7849, 0.2273], ["O", 0.1068, 0.0152, 0.8625], ["Be", 0.8496, 0.9668, 0.9849], ["O", 0.4756, 0.8611, 0.4207], ["Be", 0.3589, 0.8994, 0.5011], ["O", 0.2553, 0.5537, 0.536], ["O", 0.6714, 0.9958, 0.6911], ["Be", 0.7914, 0.4052, 0.5469], ["Be", 0.0059, 0.6163, 0.6217], ["O", 0.3662, 0.1982, 0.1586], ["O", 0.7557, 0.6711, 0.1292], ["O", 0.1831, 0.1559, 0.3128], ["O", 0.122, 0.7011, 0.6585], ["Be", 0.6724, 0.4762, 0.6895], ["Be", 0.402, 0.5922, 0.7838], ["O", 0.9985, 0.6628, 0.0723], ["O", 0.8717, 0.6579, 0.8728], ["O", 0.732, 0.2666, 0.9586], ["O", 0.9741, 0.1366, 0.2037], ["O", 0.4586, 0.4849, 0.4337], ["O", 0.4402, 0.0369, 0.5668], ["O", 0.9324, 0.3515, 0.8354], ["Be", 0.7416, 0.9507, 0.7994], ["O", 0.674, 0.5109, 0.9686], ["Be", 0.4277, 0.3609, 0.0798], ["Be", 0.0752, 0.6513, 0.4012], ["Be", 0.6083, 0.5712, 0.8612], ["O", 0.0206, 0.1505, 0.7185], ["Be", 0.278, 0.3904, 0.8832], ["O", 0.8661, 0.05, 0.5741], ["O", 0.791, 0.0514, 0.0762]]}, "structure_after_r2scan": {"lattice_angstrom": [[11.252, -0.125, -0.005], [-0.125, 11.182, -0.199], [-0.005, -0.199, 11.299]], "sites_fractional": [["Be", 0.8019, 0.7699, 0.9215], ["Be", 0.9839, 0.4426, 0.4284], ["O", 0.4647, 0.8629, 0.9536], ["O", 0.1898, 0.9201, 0.0376], ["O", 0.3834, 0.8982, 0.1757], ["O", 0.8276, 0.979, 0.2942], ["O", 0.3167, 0.3495, 0.0066], ["O", 0.4291, 0.2598, 0.6735], ["Be", 0.1672, 0.6924, 0.7917], ["O", 0.3403, 0.5959, 0.2515], ["O", 0.8504, 0.4178, 0.4163], ["Be", 0.093, 0.4532, 0.7944], ["O", 0.477, 0.0715, 0.3274], ["Si", 0.622, 0.2111, 0.0257], ["O", 0.3011, 0.8154, 0.5915], ["O", 0.0509, 0.9529, 0.3453], ["O", 0.0466, 0.472, 0.6679], ["Be", 0.5733, 0.4185, 0.4518], ["Be", 0.1418, 0.245, 0.4472], ["Be", 0.4815, 0.8477, 0.0941], ["Si", 0.9199, 0.8851, 0.3368], ["O", 0.0788, 0.7783, 0.874], ["Be", 0.4005, 0.9481, 0.2996], ["O", 0.1021, 0.5721, 0.867], ["Be", 0.3857, 0.7582, 0.6877], ["O", 0.0944, 0.5952, 0.2774], ["O", 0.1596, 0.341, 0.834], ["O", 0.6683, 0.6224, 0.7372], ["Be", 0.8132, 0.7481, 0.5494], ["Be", 0.0545, 0.7002, 0.1975], ["Be", 0.6059, 0.3676, 0.2183], ["Be", 0.6386, 0.3867, 0.914], ["Be", 0.7561, 0.4088, 0.3187], ["O", 0.3084, 0.7087, 0.8019], ["Be", 0.8829, 0.7426, 0.1175], ["Be", 0.0446, 0.2684, 0.8418], ["O", 0.1698, 0.1626, 0.0781], ["O", 0.6944, 0.836, 0.8729], ["O", 0.0171, 0.57, 0.488], ["O", 0.8628, 0.0, 0.8577], ["Si", 0.949, 0.1692, 0.5945], ["Be", 0.1322, 0.478, 0.5427], ["O", 0.8907, 0.8423, 0.4745], ["O", 0.6505, 0.4231, 0.5603], ["Be", 0.3918, 0.6537, 0.1412], ["Si", 0.6153, 0.8355, 0.4406], ["Be", 0.2065, 0.0476, 0.992], ["Be", 0.9783, 0.0767, 0.8551], ["Be", 0.238, 0.172, 0.1981], ["Be", 0.462, 0.3723, 0.75], ["O", 0.482, 0.4272, 0.1867], ["Be", 0.1261, 0.0443, 0.7224], ["O", 0.6694, 0.7546, 0.5456], ["O", 0.4653, 0.0316, 0.7969], ["Be", 0.2627, 0.8334, 0.1176], ["Be", 0.8561, 0.0655, 0.1978], ["O", 0.2826, 0.9524, 0.3914], ["Be", 0.3795, 0.7332, 0.9296], ["Be", 0.6647, 0.9995, 0.0771], ["Be", 0.4852, 0.1626, 0.2264], ["O", 0.3638, 0.4578, 0.7993], ["Be", 0.347, 0.0848, 0.8157], ["O", 0.1413, 0.7644, 0.4514], ["O", 0.6214, 0.8883, 0.1333], ["Be", 0.5827, 0.698, 0.6574], ["O", 0.2711, 0.1875, 0.5012], ["O", 0.077, 0.944, 0.626], ["O", 0.3338, 0.0958, 0.9501], ["Be", 0.7214, 0.5347, 0.092], ["O", 0.2619, 0.0944, 0.7096], ["O", 0.633, 0.353, 0.3507], ["O", 0.8152, 0.4798, 0.6832], ["O", 0.8731, 0.2874, 0.6071], ["Be", 0.1162, 0.8952, 0.9291], ["Be", 0.2607, 0.0893, 0.4008], ["Be", 0.0327, 0.171, 0.0843], ["Be", 0.1675, 0.8628, 0.3491], ["O", 0.6516, 0.9789, 0.4727], ["O", 0.3144, 0.7101, 0.0477], ["Be", 0.2194, 0.647, 0.2571], ["Be", 0.1452, 0.8301, 0.5949], ["O", 0.9357, 0.7695, 0.2487], ["Be", 0.9177, 0.3967, 0.7026], ["O", 0.5206, 0.7007, 0.1419], ["Si", 0.0071, 0.6632, 0.9269], ["Be", 0.5412, 0.9583, 0.7145], ["Be", 0.8123, 0.6155, 0.7338], ["Be", 0.0461, 0.0955, 0.3192], ["O", 0.1022, 0.3737, 0.4496], ["Si", 0.3542, 0.1536, 0.6124], ["O", 0.5902, 0.4189, 0.7872], ["O", 0.6061, 0.2182, 0.1692], ["Be", 0.7311, 0.015, 0.5841], ["Be", 0.4648, 0.0062, 0.9321], ["Be", 0.5262, 0.0405, 0.4485], ["Be", 0.5559, 0.7931, 0.8593], ["O", 0.4986, 0.6539, 0.8794], ["O", 0.8731, 0.8407, 0.0216], ["O", 0.5154, 0.8191, 0.7183], ["Be", 0.3908, 0.5484, 0.5316], ["Be", 0.8682, 0.2764, 0.9219], ["Si", 0.6464, 0.756, 0.1832], ["O", 0.9762, 0.1902, 0.9559], ["Be", 0.4231, 0.4972, 0.2933], ["O", 0.731, 0.4421, 0.1868], ["Be", 0.3097, 0.2144, 0.0354], ["O", 0.0315, 0.1573, 0.4774], ["O", 0.4506, 0.6252, 0.6396], ["O", 0.5321, 0.3119, 0.981], ["Be", 0.9561, 0.9378, 0.5647], ["Be", 0.2216, 0.685, 0.5518], ["O", 0.8834, 0.6915, 0.6423], ["O", 0.6717, 0.7722, 0.3238], ["O", 0.5808, 0.0711, 0.9964], ["O", 0.1811, 0.7819, 0.2255], ["O", 0.108, 0.0174, 0.8665], ["Be", 0.8496, 0.9676, 0.9897], ["O", 0.4736, 0.8507, 0.4229], ["Be", 0.3638, 0.9013, 0.5011], ["O", 0.2541, 0.5543, 0.5333], ["O", 0.6755, 0.9932, 0.7014], ["Be", 0.7887, 0.4003, 0.5453], ["Be", 0.0043, 0.6192, 0.6211], ["O", 0.3674, 0.1933, 0.1666], ["O", 0.7517, 0.6773, 0.1242], ["O", 0.1775, 0.1541, 0.3157], ["O", 0.1225, 0.703, 0.6577], ["Be", 0.6718, 0.475, 0.6861], ["Be", 0.4011, 0.591, 0.7816], ["O", 0.9957, 0.6613, 0.0697], ["O", 0.8713, 0.6578, 0.871], ["O", 0.7355, 0.2684, 0.9534], ["O", 0.9749, 0.1357, 0.2031], ["O", 0.4576, 0.4878, 0.4273], ["O", 0.4357, 0.0397, 0.5578], ["O", 0.9351, 0.3542, 0.8331], ["Be", 0.7455, 0.947, 0.8058], ["O", 0.6754, 0.5128, 0.9666], ["Be", 0.4371, 0.374, 0.0676], ["Be", 0.073, 0.6495, 0.4003], ["Be", 0.6081, 0.5688, 0.8593], ["O", 0.0218, 0.1537, 0.7248], ["Be", 0.2791, 0.388, 0.8836], ["O", 0.8671, 0.0447, 0.5825], ["O", 0.7894, 0.0533, 0.0794]]}, "run_times": ["r²SCAN and HSE06 on the channel in our DFT code, 2 runs (3 to 12 atoms): 22 to 28 s each on 16 vCPUs (AMD EPYC, Intel Xeon).", "melt, quench and vibrations of the glass with PET-MAD, 6 runs (145 atoms): 2,583 to 5,007 s each on 4 vCPUs (AMD EPYC).", "r²SCAN relaxation of the glass in our DFT code, 6 runs (145 atoms): 66 to 202 s each on 16 vCPUs (AMD EPYC).", "levels of the glass in our DFT code, once with HSE06 and twice with dielectric-dependent PBE0, 6 runs (145 atoms): 202 to 421 s each on 16 vCPUs (AMD EPYC, Intel Xeon).", "melt and quench of the film with PET-MAD, 16 runs (172 atoms): 2,074 to 4,682 s each on 4 vCPUs (AMD EPYC).", "relaxation of the sheet on the film with PET-MAD and D3, 16 runs (208 atoms): 339 to 946 s each on 4 vCPUs (AMD EPYC).", "r²SCAN+rVV10 relaxation of the stack in our DFT code, 16 runs (208 atoms): 47 to 109 s each on 16 vCPUs (AMD EPYC, Intel Xeon)."]}